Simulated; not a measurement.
{"formula": "La2Au6Sn", "space_group": "P-3m1", "property": "electric field gradients and quadrupole couplings", "method": {"name": "r²SCAN", "program": "dft", "known_error": "These runs use's own PAW data, which differ from the ground state's."}, "notes": ["The gradients are for atoms at rest. Vzz is the tensor's principal value of largest size. A coupling is the size of eQVzz/h, for the isotope's tabulated quadrupole moment Q (Stone, IAEA, INDC(NDS)-0833, 2021).", "Spin–orbit coupling is left out, which can move the gradients at and beside Au and Sn. In our tests it moved some heavy elements' by next to nothing, and Bi's in Bi₂Se₃ by over half."], "caution": "Some of these results are doubtful; see the notes after them.", "structure": {"cell": {"a": 6.473, "c": 5.62}, "sites": [["La", "2d", "1/3", "2/3", 0.1686], ["Au", "6i", 0.187, 0.813, 0.6737], ["Sn", "1a", 0, 0, 0]], "relaxed_in": "r²SCAN", "starting_structure": "a calculated one from the Alexandria database"}, "values": {"sites": {"La": {"Vzz_1e21_V_per_m2": -6.52, "asymmetry": 0.0, "isotope": "139La", "quadrupole_coupling_size_MHz": 32.5, "highest_NQR_line_MHz": 6.95}, "Au": {"Vzz_1e21_V_per_m2": -9.0, "asymmetry": 0.41, "Vzz_axis": "at 29° to its shortest bond (to Sn)", "isotope": "197Au", "quadrupole_coupling_size_MHz": 119, "highest_NQR_line_MHz": 61.2}, "Sn": {"Vzz_1e21_V_per_m2": 8.96, "asymmetry": 0.0}}}, "ground_state": {"method": "r²SCAN", "program": "dft", "energy_above_hull_meV_per_atom": 33, "magnetic_order": "none"}, "notes_on_the_results": {"notes": ["By Löwdin's projections in the DFT code, Au's d orbitals hold 9.67 electrons, and dxy + dx²−y² − (dxz + dyz)/2 − dz² is 0.00, with z along the axis of Vzz. These counts move charge from anions to cations, so they compare only between sites with like neighbours, and to about 0.03 electron. A positive imbalance makes Vzz more positive, but uneven p orbitals, which aren't counted, often outweigh it.", "The gradient at Au is less sure than the known error says. Those of linear gold(I) were 11 to 38% too small, and those of square-planar gold(III) up to 1.9 mm/s off, most of all where the measured one is near zero.", "At La and Sn, a coarser mesh of k-points may change the gradient by up to a quarter, or by 0.04 × 10²¹ V/m² where it is small."]}, "run_times": {"this_property": ["r²SCAN single point with electric field gradients (9 atoms, 2,535 k-points): 2.7 min on 4 vCPUs (Intel Xeon).", "r²SCAN single point with electric field gradients on a coarser k-mesh as a check (9 atoms, 1,125 k-points): 2.8 min on 4 vCPUs (Intel Xeon).", "r²SCAN single point (9 atoms, 576 k-points): 37 s on 4 vCPUs (AMD EPYC).", "Together these used 25 vCPU-minutes."]}}